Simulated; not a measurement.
{"formula": "NiO2", "space_group": "P6_3mc", "property": "spin–orbit splittings at the band edges", "method": {"name": "r²SCAN with spin–orbit coupling", "program": "dft", "known_error": "In our tests on 11 semiconductors with no atom heavier than tellurium, r²SCAN's split-off energies were typically 5% under the measured ones (in Carrier and Wei, arXiv:cond-mat/0403409), while its gaps are usually too narrow, and its spin splittings have had only one test against measurement (Sakano et al., arXiv:1205.3005)."}, "notes": ["The bands, and so the gap, were made self-consistent with spin–orbit coupling, with no atom moved.", "Coordinates of k are in the reciprocal axes of the conventional cell.", "The remaining notes are on the crystal's structure and ground state.", "In a compound of low-spin Fe, Co or Ni without moments, the gap in r²SCAN+U+rVV10 can be too wide as well as too narrow."], "structure": {"cell": {"a": 2.77, "c": 8.703}, "sites": [["Ni", "2b", "1/3", "2/3", 0], ["O", "2a", 0, 0, 0.1085], ["O", "2b", "1/3", "2/3", 0.3916]], "relaxed_in": "r²SCAN+U+rVV10 (U = 2.4 eV on Ni)", "starting_structure": "a calculated one from the Alexandria database"}, "values": {"r²SCAN_gap_without_the_coupling_eV": 1.31, "r²SCAN_gap_with_the_coupling_eV": 1.31, "valence_top_at": "near k = (0.12, 0.02, 0)", "conduction_bottom_at": "near k = (0.28, 0, 0)", "valence_spin_splitting_meV": 1, "conduction_spin_splitting_meV": 1}, "ground_state": {"method": "r²SCAN+U+rVV10", "program": "dft", "energy_above_hull_meV_per_atom": 155, "magnetic_order": "none"}, "notes_on_the_results": {"notes": ["Without the coupling, neither edge is a threefold level that lies clear of the other bands, so no split-off energy is given.", "Spins at the valence edge: the band's two branches lie within 1 meV of each other. The edge is a valley away from the k-points at which time reversal makes them meet, so it has no linear coefficient.", "Spins at the conduction edge: the band's two branches lie within 1 meV of each other. The edge is a valley away from the k-points at which time reversal makes them meet, so it has no linear coefficient."]}, "run_times": {"this_property": ["r²SCAN single point, 2 runs (6 atoms): 5 s (192 k-points) and 7 s (845 k-points) on 4 vCPUs (AMD EPYC).", "r²SCAN single point with band energies, 2 runs (6 atoms, 192 k-points): 6 s (bands at 21 k-points) and 9 s (bands at 103 k-points) on 4 vCPUs (AMD EPYC).", "r²SCAN+SOC single point with band energies (6 atoms, 192 k-points, with a search for the band edges over many further k-points): 8 s on 16 vCPUs (AMD EPYC).", "Together these used 3.9 vCPU-minutes."]}}